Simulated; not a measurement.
{"formula": "CsZr2(AsO4)3", "space_group": "R-3c", "property": "Bader charges", "method": {"name": "r²SCAN, with Bader's analysis of the density", "program": "our DFT code", "known_error": "In our tests on over 100 crystals, our DFT code's and VASP's mean charges of an element differed by 0.01 e in the median, and by about 0.3 e at most, in perchlorates, where our DFT code's match a calculation with all the electrons."}, "notes": ["A Bader charge is not an oxidation state: in a salt it's usually smaller, and in an alloy it also counts how the atoms share the space.", "Our own script averages the atoms' charges, and gives any maximum of the density on a bond between two like atoms of a non-metal or metalloid to those atoms.", "The remaining notes are on the crystal's structure and ground state.", "The gap in r²SCAN is typically 20 to 30% too narrow, by our tests."], "values": {"mean_charges_e": {"Cs": 0.91, "Zr": 2.8, "As": 2.92, "O": -1.27}, "mean_basin_volumes_Å3": {"Cs": 36.2, "Zr": 10.1, "As": 7.6, "O": 17.4}}, "structure": {"cell": {"a": 8.919, "c": 25.865}, "sites": [["Cs", "6b", 0, 0, 0], ["Zr", "12c", 0, 0, 0.1513], ["As", "18e", 0.2765, 0, 0.25], ["O", "36f", 0.0314, 0.1998, 0.8966], ["O", "36f", 0.0738, 0.2135, 0.1997]], "relaxed_in": "r²SCAN", "starting_structure": "a calculated one from the Materials Cloud three-dimensional crystals database, as copied in the data set Massive Atomic Diversity"}, "ground_state": {"method": "r²SCAN", "program": "our DFT code", "energy_above_hull_meV_per_atom": 0, "magnetic_order": "none"}, "notes_on_the_results": {"notes": ["The basins leave out 3% of the cell, where the density is under 0.001 electrons per bohr³."]}, "run_times": {"this_property": ["Our DFT code, r²SCAN single point with Bader charges (36 atoms, 108 k-points): 18 s on 16 vCPUs (AMD EPYC)."]}}